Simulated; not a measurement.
{"material": "amorphous Si₆₃Al₃₇ oxynitride with 43% N", "family": "silicate glasses and oxynitrides", "design": {"base": "Si", "second": "Al", "second_percent": 37, "third": null, "third_percent": 0, "fourth": null, "fourth_percent": 0, "nitrogen": 43}, "nominal_atomic_percent": {"Al": 14.84, "N": 25.76, "O": 34.14, "Si": 25.26}, "method": "One cell of this glass, which learned potentials quenched from the melt and DFT then relaxed. One cell's values scatter about the glass's. Springs kept the hot anions from pairing. So fast a quench leaves more disorder than a real glass has, and the composition may really crystallise or unmix. VASP then calculated the cells in r²SCAN+rVV10 at one k-point, without spin. A cell counts as relaxed if no force is over 0.15 eV/Å. A learned potential proposes how the ions follow a strain or a field, and directions in which it slides are pinned. That can leave one cell's modulus a fifth too high. The moduli are Voigt's averages, an upper bound. Neighbours are counted within 1.32 times the cation's usual distance to its three nearest anions, and their means are over the cations. The mean bond length averages each kind of bond's median. The formation energy is from the elements' crystals and molecules, whose runs had their own cutoff and k-meshes, with no correction. The electrons' responses are plain r²SCAN's. The spectrum is of independent electrons on a finer mesh, with the empty bands raised by HSE06's shift. Tauc's line is fitted where α is 30,000 to 200,000 per cm, and no gap is given where it ends well below the cells' lowest transitions. The index is at 633 nm, from ε∞ in a finite field, with that spectrum's dispersion.", "check_against_measurements": {"summary": "Against measurements on dense films and bulk glasses of oxides and oxynitrides, this method's mean error, and its root-mean-square error in a change, were: density 1% low and 5% (45 cases); Young's modulus 18% low and 21% (29 cases); index 1% high and 3% (34 cases); dielectric constant κ 3% low and 37% (76 cases); Tauc gap 13% low and 23% (31 cases, and 1 with no value). Over amorphous materials of all sorts, they were 1% high and 2% for 50 bond lengths, and 1% high and 13% for 53 coordination numbers. No formation energy or thermal conductivity was compared.", "properties": {"density": {"bar": "met", "least_change_taken_as_resolved": "12%"}, "Young's modulus": {"bar": "missed, with an error in a change of 21% (23% among films), against a bar of 11% and 64% for predicting no change", "least_change_taken_as_resolved": "26%"}, "refractive index": {"bar": "missed, with an error in a change of 4.1% among films, against a bar of 3.5% and 19% for predicting no change", "least_change_taken_as_resolved": "7%"}, "dielectric constant κ": {"bar": "missed, with an error in a change of 37% (45% among films), against a bar of 15% and 90% for predicting no change", "least_change_taken_as_resolved": "45%"}, "Tauc gap": {"bar": "missed, with an error in a change of 23%, against a bar of 9% and 39% for predicting no change", "least_change_taken_as_resolved": "26%"}, "mean bond length": {"bar": "missed, with an error in a change of 2.7% among films, against a bar of 2% and 22% for predicting no change", "least_change_taken_as_resolved": "4%"}, "mean coordination number": {"bar": "missed, with an error in a change of 13% (15% among films), against a bar of 10% and 69% for predicting no change", "least_change_taken_as_resolved": "17%"}}}, "atoms_in_the_cell": {"Al": 15, "N": 25, "O": 33, "Si": 24}, "density_g_per_cm3": 2.98, "youngs_modulus_gpa": 170.288, "mean_coordination": 4.103, "mean_bond_length_angstrom": 1.751, "formation_energy_ev_per_atom": -2.141, "bulk_modulus_gpa": 122.729, "shear_modulus_gpa": 67.109, "failures": [], "structure_from_the_learned_potential": {"cubic_cell_side_angstrom": 10.306, "positions_angstrom": {"Al": [[4.868, 3.064, 0.816], [3.66, 3.127, 4.994], [10.165, 9.91, 6.312], [7.865, 4.77, 1.931], [3.747, 1.398, 8.779], [4.578, 4.182, 7.967], [4.818, 7.825, 5.897], [3.548, 9.998, 4.284], [9.912, 5.73, 6.51], [2.757, 9.301, 0.032], [5.498, 5.865, 0.635], [3.006, 9.528, 7.559], [5.932, 1.514, 3.46], [8.004, 0.201, 1.799], [8.522, 6.974, 9.874]], "N": [[7.8, 7.791, 3.578], [10.251, 1.462, 6.85], [0.279, 7.638, 2.529], [5.133, 6.415, 2.292], [4.115, 0.208, 10.066], [2.083, 0.62, 8.423], [1.11, 9.919, 0.857], [3.062, 8.191, 1.446], [6.226, 8.967, 5.734], [9.689, 3.916, 6.357], [4.832, 8.776, 3.664], [4.449, 1.326, 4.624], [0.541, 5.858, 8.137], [3.117, 8.789, 5.881], [4.499, 3.018, 6.631], [6.492, 4.19, 0.633], [8.68, 9.011, 1.135], [9.58, 0.455, 9.326], [2.592, 8.02, 8.766], [2.112, 10.251, 3.115], [7.038, 0.851, 0.359], [7.871, 2.604, 8.573], [0.272, 3.014, 8.818], [5.094, 7.409, 7.737], [10.167, 7.884, 9.72]], "O": [[8.567, 9.83, 5.904], [1.569, 5.011, 2.916], [7.433, 2.417, 3.274], [0.655, 8.435, 7.126], [4.151, 5.956, 9.903], [6.636, 6.853, 10.006], [8.805, 4.942, 9.565], [4.432, 0.444, 7.36], [0.635, 9.304, 4.916], [9.178, 3.655, 1.953], [8.326, 6.251, 5.906], [1.424, 2.431, 1.844], [3.462, 3.891, 1.37], [4.623, 4.056, 3.834], [4.48, 2.935, 9.339], [2.202, 7.53, 3.818], [8.022, 7.202, 8.146], [6.668, 1.284, 6.122], [3.376, 5.411, 7.625], [0.823, 6.531, 5.332], [9.498, 5.668, 3.692], [5.17, 6.311, 5.082], [1.946, 3.053, 5.3], [7.178, 10.18, 8.183], [5.126, 1.544, 1.824], [7.056, 5.182, 3.59], [1.115, 4.744, 0.371], [8.469, 6.379, 1.358], [9.574, 1.05, 2.252], [10.0, 2.35, 4.251], [6.984, 0.008, 3.282], [5.647, 8.997, 1.267], [6.355, 4.937, 8.307]], "Si": [[1.118, 0.851, 2.085], [5.065, 1.507, 6.245], [4.579, 8.038, 2.164], [6.503, 6.766, 8.342], [3.74, 6.705, 8.54], [7.882, 0.928, 9.206], [5.322, 5.511, 3.716], [0.768, 6.309, 3.542], [1.889, 4.026, 1.636], [9.313, 2.853, 7.596], [9.974, 9.409, 0.075], [7.362, 4.056, 9.389], [5.47, 0.212, 0.701], [1.605, 8.095, 5.344], [1.748, 8.622, 2.439], [7.165, 10.059, 6.557], [9.025, 2.469, 3.001], [8.125, 6.282, 4.353], [8.915, 7.752, 2.223], [0.902, 7.491, 8.491], [0.419, 2.763, 5.616], [0.269, 4.632, 9.313], [6.52, 8.894, 4.066], [0.602, 1.342, 8.547]]}}, "structure_relaxed_by_dft": {"cubic_cell_side_angstrom": 10.293, "positions_angstrom": {"Al": [[4.868, 3.058, 0.808], [3.672, 3.118, 4.976], [10.159, 9.899, 6.297], [7.865, 4.767, 1.925], [3.743, 1.391, 8.78], [4.573, 4.176, 7.944], [4.802, 7.806, 5.876], [3.551, 9.982, 4.28], [9.893, 5.727, 6.506], [2.758, 9.285, 0.027], [5.489, 5.858, 0.629], [2.993, 9.521, 7.546], [5.925, 1.534, 3.456], [7.993, 0.212, 1.816], [8.509, 6.971, 9.851]], "N": [[7.784, 7.776, 3.578], [10.246, 1.462, 6.839], [0.276, 7.628, 2.524], [5.131, 6.398, 2.29], [4.119, 0.196, 10.055], [2.079, 0.622, 8.429], [1.111, 9.898, 0.865], [3.055, 8.176, 1.44], [6.197, 8.964, 5.73], [9.684, 3.914, 6.344], [4.816, 8.741, 3.673], [4.457, 1.317, 4.621], [0.536, 5.855, 8.128], [3.107, 8.775, 5.871], [4.54, 3.04, 6.593], [6.488, 4.184, 0.632], [8.658, 9.007, 1.134], [9.564, 0.462, 9.324], [2.583, 8.022, 8.756], [2.115, 10.241, 3.115], [7.031, 0.859, 0.376], [7.851, 2.598, 8.564], [0.261, 3.016, 8.815], [5.075, 7.404, 7.72], [10.147, 7.881, 9.702]], "O": [[8.554, 9.761, 5.963], [1.577, 4.994, 2.929], [7.439, 2.416, 3.259], [0.663, 8.435, 7.112], [4.137, 5.973, 9.901], [6.625, 6.846, 9.989], [8.79, 4.942, 9.535], [4.41, 0.461, 7.346], [0.627, 9.295, 4.894], [9.183, 3.656, 1.927], [8.3, 6.219, 5.904], [1.427, 2.435, 1.834], [3.466, 3.893, 1.352], [4.64, 4.023, 3.801], [4.488, 2.929, 9.316], [2.193, 7.51, 3.813], [8.005, 7.214, 8.126], [6.682, 1.275, 6.134], [3.355, 5.399, 7.626], [0.819, 6.523, 5.334], [9.49, 5.661, 3.681], [5.154, 6.284, 5.075], [1.959, 3.035, 5.293], [7.135, 10.162, 8.206], [5.116, 1.547, 1.824], [7.052, 5.164, 3.579], [1.112, 4.754, 0.378], [8.455, 6.373, 1.345], [9.576, 1.048, 2.247], [10.006, 2.354, 4.237], [6.963, 0.01, 3.284], [5.643, 8.976, 1.279], [6.341, 4.935, 8.293]], "Si": [[1.125, 0.853, 2.084], [5.078, 1.514, 6.238], [4.565, 8.017, 2.166], [6.487, 6.768, 8.322], [3.728, 6.703, 8.529], [7.868, 0.926, 9.207], [5.324, 5.491, 3.704], [0.78, 6.308, 3.536], [1.895, 4.031, 1.634], [9.289, 2.857, 7.58], [9.953, 9.402, 0.075], [7.349, 4.051, 9.375], [5.467, 0.205, 0.707], [1.598, 8.086, 5.336], [1.733, 8.619, 2.418], [7.143, 10.027, 6.58], [9.033, 2.476, 2.987], [8.116, 6.265, 4.347], [8.9, 7.744, 2.217], [0.9, 7.485, 8.48], [0.426, 2.76, 5.613], [0.267, 4.632, 9.305], [6.506, 8.882, 4.066], [0.596, 1.348, 8.542]]}}, "run_times": ["melt and quench on the learned potential PET-MAD-S 1.6 (with VASP's single points, to correct its pressure), 6 runs (97 to 105 atoms): 5,355 to 7,822 s each on 4 vCPUs (AMD EPYC).", "r²SCAN+rVV10 relaxation in VASP, 6 runs (97 to 105 atoms): 153 to 787 s each on 16 vCPUs (AMD EPYC, Intel Xeon).", "r²SCAN response to a field in VASP, 4 runs (97 to 105 atoms): 560 to 1,214 s each on 16 vCPUs (AMD EPYC).", "r²SCAN+rVV10 force constants in VASP, 4 runs (97 to 105 atoms): 320 to 620 s each on 16 vCPUs (AMD EPYC, Intel Xeon).", "r²SCAN+rVV10 elastic constants in VASP, 6 runs (97 to 105 atoms): 544 to 832 s each on 16 vCPUs (AMD EPYC, Intel Xeon).", "HSE06 levels in VASP, 4 runs (97 to 105 atoms): 96 to 132 s each on 16 vCPUs (AMD EPYC).", "r²SCAN optical spectrum in VASP, 4 runs (97 to 105 atoms): 319 to 466 s each on 16 vCPUs (AMD EPYC, Intel Xeon)."]}